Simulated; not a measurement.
{"subject": "Segregation of Ir to the coincidence interface of Mo(110) with Al-terminated α-Al2O3(0001)", "series": ["Guests at the coincidence interface of Mo(110) with Al-terminated α-Al2O3(0001), in which the guest changes", "Ir at the interfaces of Mo (bcc), in which the other material or the faces that meet changes"], "method": "Plane-wave PAW r²SCAN, at a cutoff of 570 eV, with no spin–orbit coupling, zero-point energy or entropy. The periodic cell has 150 sites and one guest for every 0.77 nm² of the interface, 8.2 Å from its images. Its size is fixed, and its second interface, whose atoms are held, is 13.8 Å away across the Mo. The learned potential PET-MAD proposed forms at the interface from 34 starts. r²SCAN relaxed 8 of those forms, mostly the likeliest to be lowest. The perfect crystal, in a cell of 128 sites, was searched likewise. The starts had the guest both on sites and in holes, and an atom that it replaces goes to the perfect crystal. A guest beside a vacancy wasn't tried, and a large one may lie lower there. Nor was it tried on the sites of the Al2O3 or inside that, where it may lie lower. Relaxations ran to 0.015 eV/Å, looser than the program's default, on 5 k-points with a Gaussian smearing of 0.25 eV. Each energy is a single point on 31 k-points, at a smearing of 0.15 eV, with a search for lower electronic states, extrapolated to no smearing. In those the program solves a few k-points and interpolates to the rest, which isn't its default, and the search's trials take a coarser mesh. The other cells' meshes are about as dense. The other methods are such single points on r²SCAN's lowest structures, scaled to their own volume of Mo: PBEsol (510 eV, lengths × 0.9932) and RPBE (510 eV, lengths × 1.008). Neighbours are an element's atoms up to 1.25 times as far as its nearest. A segregation energy is a form's energy less that of the guest's lowest form in the perfect crystal, so a negative one means that the interface binds it. Whether the guest would dissolve or precipitate isn't tested.", "known_errors": "In our tests on 6 cases at interfaces, twice the area moved the lowest segregation energy by 0.04 eV on average (8% of the mean size, and at most 0.11 eV), and the change in the work of separation by 0.07 eV on average (8% of the mean size, and at most 0.18 eV). Harder searches on other potentials found a form over 0.05 eV lower, in the bulk or at the interface, in none of 20 random cases, and on the faces in 4 of 20. None of those tests had a compound wire or SiO2. ", "lab_check": "Too few measurements could be compared to pass or fail our segregation energies at interfaces. Against the only one, a loosely measured enthalpy at Al's interface with Al₂O₃, r²SCAN bound the guest too weakly, by 57% of the measured size.", "clean_interface": {"method": "r²SCAN", "surface_cells_of_wire_and_partner": [11, 4], "angle_between_their_shortest_lattice_vectors_deg": 7.1, "wire_strain_percent": 0, "partner_principal_strains_percent": [2.4, -3.9], "wire_thickness_A": 13.8, "partner_thickness_A": 10.2, "wire_atoms_in_a_full_layer": 11, "wire_atoms_added_at_the_interface": 4, "wires_outer_layers": [{"atoms": 4, "spacing_from_the_partners_first_layer_A": 0.72}, {"atoms": 11, "spacing_from_the_partners_first_layer_A": 2.68}], "pairs_across_the_interface": {"Mo-Al": {"shortest_A": 2.71, "within_3.3_A": {"pairs_per_nm2": 31.1, "mean_A": 3.03}}, "Mo-O": {"shortest_A": 1.98, "within_2.64_A": {"pairs_per_nm2": 14.2, "mean_A": 2.2}}}, "work_of_separation_J_m2": 2.13, "parted_face": "The faces keep the interface's own arrangement or number of atoms, so they aren't both perfect.", "work_of_adhesion_against_a_perfect_face_J_m2": 1.45, "work_of_parting_one_layer_within_the_wire_J_m2": 5.92, "found_by": "learned potentials' searches over translations and the number of the wire's atoms, with the lowest forms relaxed in r²SCAN. The orientation and termination were chosen, and the interface was kept sharp.", "works_between_the_materials": "They're of this form in a slab with the oxide's far face bare, since a second interface raises them."}, "in_the_perfect_crystal": [{"form": "in place of Mo", "r²SCAN": {"site_without_the_guest": {"neighbours": "14 Mo at a mean 2.91 Å", "Voronoi_volume_A3": 15.6}, "guest_to_neighbours_A": {"Mo": [2.76, 2.76, 2.76, 2.76, 2.76, 2.76, 2.76, 2.76, 3.11, 3.11, 3.11, 3.11, 3.11, 3.11]}, "guest_Voronoi_volume_A3": 15.9, "largest_move_of_the_host_A": 0.04, "guest_Bader_charge_e": -1.39}}], "at_the_interface": [{"form": "in place of Mo, 1.6 Å from the plane", "such_places_per_nm2": 1.3, "r²SCAN": {"site_without_the_guest": {"neighbours": "11 Mo at a mean 2.89 Å and 1 Al at a mean 2.91 Å", "Voronoi_volume_A3": 17.1}, "guest_to_neighbours_A": {"Mo": [2.68, 2.74, 2.75, 2.78, 2.81, 2.82, 2.87, 3.04, 3.14, 3.21, 3.23], "Al": [2.74], "O": [3.62, 3.8, 4.05, 4.34]}, "guest_Voronoi_volume_A3": 17.2, "largest_move_of_the_host_A": 0.06, "guest_Bader_charge_e": -1.73, "segregation_energy_eV": -1.26}}, {"form": "in place of Mo, 1.6 Å from the plane", "such_places_per_nm2": 1.3, "r²SCAN": {"site_without_the_guest": {"neighbours": "10 Mo at a mean 2.88 Å, 2 Al at a mean 3.09 Å and 1 O at a mean 3.49 Å", "Voronoi_volume_A3": 17.3}, "guest_to_neighbours_A": {"Mo": [2.71, 2.71, 2.74, 2.76, 2.76, 2.8, 3.04, 3.09, 3.1, 3.14], "Al": [2.79, 3.24], "O": [3.48, 4.25, 4.31]}, "guest_Voronoi_volume_A3": 17.2, "largest_move_of_the_host_A": 0.11, "guest_Bader_charge_e": -1.71, "segregation_energy_eV": -1.16}}, {"form": "in place of Mo, 1.6 Å from the plane", "such_places_per_nm2": 1.3, "r²SCAN": {"site_without_the_guest": {"neighbours": "11 Mo at a mean 2.89 Å and 1 Al at a mean 3.07 Å", "Voronoi_volume_A3": 17.7}, "guest_to_neighbours_A": {"Mo": [2.7, 2.72, 2.74, 2.77, 2.79, 2.81, 2.93, 2.93, 3.12, 3.16, 3.21], "Al": [2.88], "O": [3.66, 3.99, 4.04]}, "guest_Voronoi_volume_A3": 17.5, "largest_move_of_the_host_A": 0.12, "guest_Bader_charge_e": -1.53, "segregation_energy_eV": -1.08}}, {"form": "in place of Mo, 1.7 Å from the plane", "such_places_per_nm2": 1.3, "r²SCAN": {"site_without_the_guest": {"neighbours": "7 Mo at a mean 2.67 Å", "Voronoi_volume_A3": 15.7}, "guest_to_neighbours_A": {"Mo": [2.42, 2.66, 2.67, 2.7, 2.7, 2.75, 2.89, 2.94, 3.0, 3.01]}, "guest_Voronoi_volume_A3": 15.7, "largest_move_of_the_host_A": 0.09, "guest_Bader_charge_e": -1.37, "segregation_energy_eV": -0.74}}, {"form": "interstitial, on the plane", "such_places_per_nm2": 1.3, "r²SCAN": {"nearest_site_of_the_clean_cell_A": 2.04, "guest_to_neighbours_A": {"O": [2.14], "Al": [2.44, 2.91], "Mo": [2.44, 2.5, 2.7, 2.82, 2.89, 2.9]}, "guest_Voronoi_volume_A3": 14.5, "largest_move_of_the_host_A": 0.27, "guest_Bader_charge_e": -1.4, "segregation_energy_eV": -0.74}}, {"form": "in place of Mo, 1.6 Å from the plane", "such_places_per_nm2": 1.3, "r²SCAN": {"site_without_the_guest": {"neighbours": "10 Mo at a mean 2.83 Å", "Voronoi_volume_A3": 17.3}, "guest_to_neighbours_A": {"Mo": [2.48, 2.69, 2.7, 2.73, 2.73, 2.76, 2.82, 3.05]}, "guest_Voronoi_volume_A3": 17.1, "largest_move_of_the_host_A": 0.08, "guest_Bader_charge_e": -1.39, "segregation_energy_eV": -0.69}}, {"form": "in place of Mo, 1.6 Å from the plane (the roomiest site)", "such_places_per_nm2": 1.3, "r²SCAN": {"site_without_the_guest": {"neighbours": "11 Mo at a mean 2.89 Å, 1 Al at a mean 3.18 Å and 4 O at a mean 4.09 Å", "Voronoi_volume_A3": 17.9}, "guest_to_neighbours_A": {"Mo": [2.69, 2.73, 2.73, 2.74, 2.75, 2.76, 2.8, 3.08, 3.1, 3.18, 3.23], "Al": [3.17], "O": [3.62, 4.12, 4.29, 4.37]}, "guest_Voronoi_volume_A3": 17.9, "largest_move_of_the_host_A": 0.14, "guest_Bader_charge_e": -1.4, "segregation_energy_eV": -0.46}}, {"form": "in place of Mo, 0.3 Å from the plane, towards the Al2O3 (the tightest site)", "such_places_per_nm2": 1.3, "r²SCAN": {"site_without_the_guest": {"neighbours": "3 O at a mean 2.22 Å, 6 Mo at a mean 2.71 Å and 4 Al at a mean 2.88 Å", "Voronoi_volume_A3": 12.4}, "guest_to_neighbours_A": {"O": [2.24, 2.25], "Mo": [2.48, 2.5, 2.67, 2.72, 2.79, 2.83], "Al": [2.63, 2.87, 2.98]}, "guest_Voronoi_volume_A3": 13.1, "largest_move_of_the_host_A": 0.22, "guest_Bader_charge_e": -0.94, "segregation_energy_eV": 0.04}}], "lowest_form": {"segregation_energy_eV": {"r²SCAN": -1.26, "PBEsol": -1.21, "RPBE": -1.18}, "agreement": "The methods agree on the sign. In r²SCAN, PBEsol and RPBE the interface binds the guest. They span 0.08 eV, or 6% of the largest."}, "cohesion": {"method": "The cell is parted between its two materials by 13 Å of vacuum, with a dipole correction, and relaxed. The change in the work of separation is the guest's energy on the faces less that in its lowest form at the interface (Rice and Wang's measure), so a positive one strengthens it and a negative one embrittles it. This is ideal brittle parting, with no plasticity, and it matters only as far as the guest gathers there. r²SCAN relaxed 4 of the potential's forms on the faces. The two materials stay joined at the cell's second interface.", "lab_check": "This sort missed its lab check, of the sign of a guest's effect on adhesion. With the guest in the lowest form that counted on either face, r²SCAN (in some cases r²SCAN+rVV10) had the right sign in 12 of 13 cases where it lowers a measured adhesion, and in 6 of 11 where it raises one (3 of 11 before we found values on oxides' faces unsound, and stopped counting them). With the guest kept on the wire's face those were 9 of 13 and 9 of 11. Most of the measurements are loose, and a bare face can be far more reactive than a real one.", "with_the_guest_on_the_face_of_the_wire": {"form": "in place of Mo, in the outermost plane of the face of Mo, which is only of adatoms", "r²SCAN": {"site_without_the_guest": {"neighbours": "4 Mo at a mean 2.57 Å"}, "guest_to_neighbours_A": {"Mo": [2.45, 2.49, 2.67, 2.72, 2.96]}, "largest_move_of_the_host_A": 0.16, "guest_Bader_charge_e": -0.99, "change_in_work_function_eV": 0.23, "segregation_energy_eV": -1.27}, "change_in_work_of_separation_eV_per_guest": {"r²SCAN": -0.02, "PBEsol": 0.03, "RPBE": -0.1}, "at_this_coverage": {"r²SCAN": {"J_m2": 0.0, "percent_of_the_clean_work": -0.2}}, "agreement": "In RPBE it lowers the work of this parting, which may not be the easiest. In r²SCAN and PBEsol the value is within 0.05 eV of zero. They span 0.13 eV, or 130% of the largest."}, "with_the_guest_on_the_face_of_the_other_material": "No value is given. In this cell a guest there can trade electrons with the wire, through the second interface, which it couldn't once they were parted. "}, "structure": {"about": "The lowest form at the interface, relaxed in r²SCAN, in Å, from the guest outwards. The interface is normal to z.", "cell": [[6.367, 5.145, 0.0], [-5.457, 7.718, 0.0], [0.177, 0.092, 24.071]], "atoms": "Ir 0.00 0.00 0.00; Mo 0.95 -2.50 -0.14; Al 0.52 -0.37 2.66; Mo -1.89 0.81 1.82; Mo -0.93 2.59 -0.08; Mo 2.78 0.07 -0.06; Mo 0.90 1.32 -2.31; Mo -0.92 -1.24 -2.35; Mo -2.87 -0.03 -0.21; Mo -1.78 -2.46 -0.13; Mo 1.80 2.56 -0.15; Mo -1.78 1.31 -2.33; Mo 1.82 -1.23 -2.37; O -1.18 -0.47 3.39; O 1.06 1.11 3.48; O 1.23 -1.82 3.40; Mo 0.06 -3.81 1.80; O -1.55 2.14 3.45; Mo -3.55 2.62 -0.19; Mo 3.64 -2.57 -0.18; Mo 0.00 -3.81 -2.35; Mo 3.80 1.48 1.85; Mo 3.63 1.32 -2.33; Mo -3.67 -1.27 -2.36; Mo -0.01 3.88 -2.38; Mo -0.01 0.04 -4.58; O 3.37 -0.05 3.35; O -0.85 -3.27 3.48; O -3.53 0.44 3.36; Al 0.07 2.37 4.33; Al -2.32 3.54 2.56; Mo -4.49 1.46 1.79; Al 4.42 -1.17 2.27; Al -1.79 -2.02 4.36; Al 2.06 3.97 2.56; Mo -0.89 -5.11 -0.17; Mo 0.86 5.13 -0.08; Al -2.06 0.67 4.76; O 0.59 3.86 3.48; Mo 2.74 -3.81 -2.35; Mo 4.54 -1.26 -2.34; Mo -4.56 1.31 -2.37; Mo 0.92 -2.52 -4.57; Mo 2.72 0.04 -4.56; O 3.08 2.73 3.38; Mo -0.90 2.61 -4.57; Mo -2.74 0.03 -4.59; Al 2.72 -1.49 4.38; Al 2.47 1.25 4.69; Mo -1.82 -2.54 -4.59; Mo 1.83 2.60 -4.59; O 3.76 -2.63 3.30; Al 0.61 -3.16 4.70; O -0.52 1.00 5.62; O 1.47 -4.49 3.34; O 1.94 -0.31 5.61; O -0.38 -1.90 5.63; O -2.64 -0.90 5.54; O 1.47 2.55 5.62; Mo 3.64 -2.54 -4.58; Mo -3.63 2.61 -4.58; Al 0.34 -0.39 6.50; Al -4.56 1.77 4.48; O 2.20 -2.89 5.55; O -0.82 3.55 5.56; O -3.11 1.93 5.61; O 5.88 -1.22 3.36; Al -0.22 5.07 4.67; Mo -0.91 -5.11 -4.58; Mo 0.90 5.17 -4.59; Mo -0.90 -1.25 -6.81; Mo 0.91 1.33 -6.81; O -2.35 -3.50 5.59; O 4.20 -1.33 5.58; Mo 1.82 -1.25 -6.81; Mo -1.82 1.32 -6.81; O 0.09 -4.75 5.58; Al 0.09 2.34 6.97; Al -1.73 -2.17 7.00; O -5.06 0.36 5.60; Al 2.82 -1.50 6.99; Al -2.39 3.47 6.47; Mo -3.63 -1.25 -6.81; Mo -0.01 -3.83 -6.82; Mo 3.64 1.33 -6.82; Mo 0.00 3.89 -6.82; O -1.07 -0.62 7.79; O 0.93 0.93 7.79; Al 2.15 4.09 6.47; O 1.20 -1.63 7.80; Al 4.87 0.24 6.46; O -1.53 2.25 7.77; Mo 4.54 -1.24 -6.80; Mo 2.73 -3.83 -6.82; Mo -4.55 1.33 -6.81; Al -4.45 1.71 7.04; O 3.50 0.03 7.80; O -3.59 0.29 7.76; O -0.89 -3.55 7.82; O 0.76 3.90 7.74; O 3.03 2.87 7.80; Mo -0.01 0.06 -9.03; O 3.67 -2.89 7.78; Al -2.09 0.63 8.82; O 1.67 -4.45 7.76; Al 0.35 -0.46 9.10; Al 2.45 1.26 8.83; Al 0.66 -3.20 8.83; Mo 0.90 -2.55 -9.04; Mo 2.76 0.04 -9.03; Mo -2.70 0.02 -9.05; Mo -0.93 2.61 -9.09; Mo -1.80 -2.54 -9.10; Mo 1.84 2.61 -9.08; O 5.75 -0.96 7.80; Al -2.36 3.39 9.05; O -0.63 0.80 9.94; Mo -3.62 2.63 -9.03; Mo 3.64 -2.53 -9.07; Al 2.16 4.02 9.05; O 1.88 -0.18 9.97; O -0.20 -1.95 9.97; Al -0.25 5.15 8.80; O 1.60 2.51 9.88; Al 4.92 0.20 9.09; O -2.72 -0.80 9.98; Mo 0.88 5.16 -9.00; Mo -0.93 -5.10 -9.07; O -2.91 1.89 9.89; O 2.15 -3.08 9.93; O -0.84 3.74 9.94; Al 0.00 2.33 10.50; O 3.92 1.41 10.03; Al -1.82 -2.18 10.53; Al 2.79 -1.57 10.51; O 0.08 -4.60 9.99; O 4.43 -1.30 10.01; Mo 0.92 1.34 -11.15; O 1.23 5.31 9.86; Mo 1.82 -1.21 -11.07; Mo -0.84 -1.26 -11.18; Mo -1.85 1.31 -11.27; Al -4.52 1.68 10.51; Mo 0.01 3.92 -11.20; Mo -3.61 -1.21 -11.25; Mo 3.63 1.31 -11.28; Mo -4.55 1.30 -10.99; Mo 0.02 -3.90 -11.31; Mo 2.68 -3.81 -11.26; Mo 4.54 -1.28 -11.31"}, "run_times": ["relaxations with the learned potential PET-MAD, which propose the guest's sites, 3 runs (128 to 150 atoms): 80 to 208 s each on 16 vCPUs (AMD EPYC).", "r²SCAN relaxation, 14 runs (128 to 151 atoms): 215 to 1,038 s each on 8 vCPUs (AMD EPYC, AMD EPYC 9755, Intel Xeon).", "r²SCAN single point, with a search for lower electronic states, in the DFT code, 12 runs (128 to 151 atoms): 343 to 2,129 s each on 16 vCPUs (AMD EPYC, Intel Xeon, Intel Xeon 6975P-C).", "PBEsol stresses of the perfect crystal, for its lattice, in the DFT code (1 atoms): 5 s on 16 vCPUs (AMD EPYC).", "PBEsol single point, with a search for lower electronic states, in the DFT code, 2 runs (128 to 150 atoms): 321 to 588 s each on 16 vCPUs (AMD EPYC, Intel Xeon).", "PBEsol single point, with a search for lower electronic states, in the DFT code (128 atoms): 33 s on one H200.", "RPBE stresses of the perfect crystal, for its lattice, in the DFT code (1 atoms): 4 s on 16 vCPUs (AMD EPYC).", "RPBE single point, with a search for lower electronic states, in the DFT code, 2 runs (128 to 150 atoms): 430 to 478 s each on 16 vCPUs (Intel Xeon).", "RPBE single point, with a search for lower electronic states, in the DFT code (128 atoms): 18 s on one H200.", "PBEsol single point, with a search for lower electronic states, in the DFT code, 4 runs (150 atoms): 30 to 37 s each on one H100.", "RPBE single point, with a search for lower electronic states, in the DFT code, 4 runs (150 atoms): 26 to 39 s each on one H100.", "r²SCAN relaxation (150 atoms): 319 s on 16 vCPUs (AMD EPYC).", "r²SCAN relaxation, 5 runs (150 to 151 atoms): 19 to 24 s each on one H100.", "r²SCAN single point, with a search for lower electronic states, in the DFT code, 2 runs (150 atoms): 65 to 71 s each on one H100."]}